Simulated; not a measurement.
{"formula": "ScHS", "space_group": "P-6m2", "property": "relaxed structure and formation energy", "method": {"name": "r²SCAN", "program": "dft", "known_error": "On compounds other than oxides and halides in our tests, it missed measured formation enthalpies by 0.06 eV per atom and volumes by 1.6% on average. Its competing phases and elements may have used any of our builds. Put on one zero, their energies agreed within 0.13 meV per atom in nine of ten, but about one magnetic run in fifty ended in another state."}, "notes": ["A learned potential took the relaxation's first steps, and DFT finished it. No distortion of lower symmetry was looked for, except any that an order of spins or orbitals brings, so the crystal may be unstable against one.", "The hull is built from a list of measured and predicted phases of these elements, in the same method. Most of those were relaxed by a learned potential and then loosely by DFT, which in a few left the potential's cell as it was.", "In our tests the cohesive energies of 22 transition metals missed by 0.4 eV per atom on average, and a compound carries its elements' errors in proportion.", "The formation energy leaves out zero-point energy, which matters with so much hydrogen.", "The formation energy is relative to hcp Sc (ferromagnetic in r²SCAN, unlike the real metal; the moments lower that metal by about 40 meV per Sc atom), H₂ molecules and orthorhombic S₈.", "Our list of phases has no other structure of this formula, so none was compared.", "The gap in r²SCAN is typically 20 to 30% too narrow, by our tests."], "structure": {"cell": {"a": 3.5, "c": 3.523}, "sites": [["Sc", "1a", 0, 0, 0], ["H", "1c", "1/3", "2/3", 0], ["S", "1f", "2/3", "1/3", 0.5]], "relaxed_in": "r²SCAN", "before_relaxation": {"source": "a calculated one, made by putting other elements into a structure from the Materials Project or the Crystallography Open Database and relaxing it with the learned potential PET-OMat", "space_group": "P-6m2", "cell": {"a": 3.491, "c": 3.548}, "sites": [["Sc", "1a", 0, 0, 0], ["H", "1c", "1/3", "2/3", 0], ["S", "1f", "2/3", "1/3", 0.5]]}}, "values": {"formation_energy_eV_per_atom": -1.567, "energy_above_hull_meV_per_atom": 0, "cohesive_energy_eV_per_atom": 4.67, "band_gap_eV": 1.23, "gap_is_direct": true, "least_direct_gap_eV": 1.23, "density_g_per_cm3": 3.47, "volume_Å3_per_atom": 12.46, "magnetic_order": "none", "dimensions_of_bonding": 3, "is_polar": false, "nearest_neighbours_Å": {"Sc–H": 2.02, "Sc–S": 2.68}, "neighbours": {"Sc": "3 H at 2.02 Å and 6 S at 2.68 Å", "H": "3 Sc at 2.02 Å", "S": "6 Sc at 2.68 Å"}, "shortest_distances_of_other_pairs_Å": {"Sc–Sc": 3.5}, "lowest_mixture_of_other_formulas": [{"formula": "Sc3S4", "space_group": "C2/m", "share_of_atoms": 0.467, "formation_energy_eV_per_atom": -2.217, "structure_is_by_analogy": true}, {"formula": "Sc2H4S", "space_group": "R-3m", "share_of_atoms": 0.467, "formation_energy_eV_per_atom": -1.007, "structure_is_from": "Alexandria"}, {"formula": "H2", "share_of_atoms": 0.067}], "energy_above_that_mixture_meV_per_atom": -62}, "notes_on_the_results": {"notes": ["Through its 3 H and 6 S, Sc shares faces with 8 Sc, and corners with 12 Sc.", "The relaxed crystal is itself among the listed phases, one from OQMD.", "No moments survive from a start with parallel spins.", "The band gap is direct, at A."]}, "run_times": {"relaxation_and_ground_state": ["The learned potential PET-MAD, first guess at the structure, which DFT may not use (3 atoms): 15 s on 4 vCPUs (Intel Xeon).", "r²SCAN single point, 2 runs (3 atoms): 3 s (7×7×7 k-mesh, spin-polarised) and 3 s (11×11×11 k-mesh) on 4 vCPUs (AMD EPYC).", "r²SCAN relaxation (3 atoms, 7×7×7 k-mesh, 5 steps): 6 s on 4 vCPUs (AMD EPYC).", "r²SCAN single point with band energies, 2 runs (3 atoms, 7×7×7 k-mesh): 3 s (bands at 3 k-points) and 4 s (bands at 134 k-points) on 4 vCPUs (AMD EPYC).", "Together these used 2.3 vCPU-minutes."]}}